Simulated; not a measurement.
{"formula": "Ba2Pd4SnAs3", "space_group": "P-4m2", "property": "plasma frequency and Fermi velocity", "method": {"name": "r²SCAN", "program": "The DFT code and BoltzTraP2 26.3.1", "known_error": "In our tests on 28 metals, its plasma frequencies missed the measured ones by 13% in the median and were mostly too high, most of all in the magnets Fe and FeSn, at 1.7 and 2.6 times the measured."}, "notes": ["BoltzTraP2 interpolated the bands from 605 irreducible k-points. The sums over the Fermi surface are at 300 K, without spin–orbit coupling. The plasma frequency is Drude's, unscreened. All electrons are taken to have one mean free path λ, which isn't calculated. Correlations that make electrons heavier are left out."], "values": {"plasma_frequency_eV": 3.94, "rms_fermi_velocity_1e5_m_per_s": 4.94, "resistivity_times_mean_free_path_1e-16_ohm_m2": 16.3, "lowest_plasma_frequency_eV": 2.42, "highest_plasma_frequency_eV": 4.51, "resistivity_times_mean_free_path_along_best_axis_1e-16_ohm_m2": 12.8, "resistivity_times_mean_free_path_along_worst_axis_1e-16_ohm_m2": 36.6}, "structure": {"cell": {"a": 4.55, "c": 10.559}, "sites": [["Ba", "2g", 0, 0.5, 0.2404], ["Pd", "1a", 0, 0, 0], ["Pd", "1b", 0.5, 0.5, 0], ["Pd", "2g", 0, 0.5, 0.6331], ["Sn", "1c", 0.5, 0.5, 0.5], ["As", "1d", 0, 0, 0.5], ["As", "2g", 0, 0.5, 0.8791]], "relaxed_in": "r²SCAN", "starting_structure": "a calculated one from the Alexandria database"}, "ground_state": {"method": "r²SCAN", "program": "dft", "energy_above_hull_meV_per_atom": 56, "magnetic_order": "none"}, "notes_on_the_results": {"notes": ["The plasma frequency is 4.51 eV in the ab plane and 2.42 along c, with a root mean square of 3.94. On their own k-mesh, these sums have 0.53 states per eV and atom at the Fermi level.", "The resistivity times λ is 12.8 × 10⁻¹⁶ Ω m² in the ab plane and 36.6 along c, with a harmonic mean of 16.3."]}, "run_times": {"this_property": ["r²SCAN single point with band energies (10 atoms, 196 k-points, bands at 42 k-points): 24 s on 4 vCPUs (AMD EPYC).", "r²SCAN single point with band energies, 6 runs (10 atoms, 196 k-points): from 16 s (bands at 105 k-points) to 42 s (bands at 320 k-points) on 16 vCPUs (AMD EPYC), summing to 3.2 min.", "BoltzTraP2, band interpolation and Boltzmann transport, 4 runs (10 atoms, 6 bands): from 3 s (42 irreducible k-points) to 5 s (605 irreducible k-points) on 4 vCPUs (AMD EPYC), summing to 15 s.", "Together these used 53 vCPU-minutes."]}}